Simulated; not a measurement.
{"formula": "MnPd4Cu2Te", "space_group": "R-3m", "property": "magnetocrystalline anisotropy and orbital moments", "method": {"name": "r²SCAN with spin–orbit coupling, in the projected form, by second variation, summed by tetrahedra", "program": "dft", "known_error": "On 20 ferromagnetic metals in our tests, given their measured structures and orders, it had the measured easy direction for 16 and the anisotropy constant within a factor of two for 10, but another order can reverse its sign. r²SCAN has no unique form for spins that can tilt. On 60 random magnets with small cells, in the DFT code but with smearing, older PAW data and coarser k-meshes, the spin–orbit part in its multicollinear form, which we trust less, differed from the projected form's by a median of 21%, and had the other sign for 6. In the projected form, second variation came within 10% of self-consistent runs for 56 of the 58 of those that had both."}, "notes": ["These values belong to the calculated collinear order, which may well not be the real one, and another order would have others.", "The anisotropy is for 0 K, and includes the dipolar energy. We haven't tested the orbital moments against measurements.", "An element's sites are numbered as they come in the structure.", "The remaining notes are on the crystal's structure and ground state.", "r²SCAN can give a metal moments that are too large, or that the real one lacks, and can choose the wrong order."], "caution": "The crystal's structure or ground state is in some doubt; see the notes after the results.", "structure": {"cell": {"a": 4.37, "c": 22.151}, "sites": [["Mn", "3a", 0, 0, 0], ["Pd", "6c", 0, 0, 0.1194], ["Pd", "6c", 0, 0, 0.376], ["Cu", "6c", 0, 0, 0.26], ["Te", "3b", 0, 0, 0.5]], "relaxed_in": "r²SCAN", "starting_structure": "a calculated one from the Alexandria database"}, "values": {"anisotropy_constant_MJ_per_m3": -0.34, "anisotropy_energy_meV_per_magnetic_atom": -0.26, "easy_plane_at_right_angles_to": "c", "direction_is_clear_of_the_k_point_error": true, "orbital_moments_μB": {"spins along c": {"Mn": 0.013, "Pd1": 0.005, "Pd2": 0.007}, "spins along a": {"Mn": 0.015, "Pd1": 0.006, "Pd2": 0.01}}}, "ground_state": {"method": "r²SCAN", "program": "dft", "energy_above_hull_meV_per_atom": 83, "magnetic_order": "antiferromagnetic", "kind_of_order_is_decided_in_this_method": false}, "notes_on_the_results": {"notes": ["In the calculated order, spins are parallel out to 7.57 Å, and opposed in all of the Mn–Mn pairs at 7.80 Å and in none at 8.74 Å. The real crystal's pattern can be another.", "Spin–orbit coupling is added to the collinear state by second variation. In r²SCAN the spin moments within atomic spheres are Mn ±4.20, Pd1 ±0.06, Pd2 ±0.12 μB.", "The spins lie in the plane at right angles to c. Along c they cost 0.260 meV per magnetic atom more, so K = −0.341 MJ/m³, to within about 0.003 from the k-points and how they are summed.", "In meV per magnetic atom, the energy along a less that along c is made of −0.144 from spin–orbit coupling in second variation with smearing, −0.005 from removing the smearing and −0.111 from the dipolar fields between the atoms (without a sample's shape). Half the change in each element's spin–orbit energy is Mn −0.066, Pd +0.012, Cu +0.007, Te −0.102. That splits what two elements cause together equally between them, and would add up to the first part if second order were exact.", "Orbital moments are means over a site's atoms, projected on orthogonalised (Löwdin) atomic orbitals, in second variation, and positive where parallel to the atom's spin.", "The dipolar part is summed over the spin density of the run without spin–orbit coupling. It leaves out each atom's field on itself, taking an atom to be all the points that lie nearest to it.", "In its projected form, r²SCAN sees the spin density only along the direction that is being tested, so a tilt of the spins away from that direction has no exchange field.", "The finest k-mesh has 1,568 points. The directions' energies are summed on it by tetrahedra, which have no smearing but converge more slowly with the k-mesh. The density, the spin and orbital moments and the elements' shares have a Gaussian smearing of 0.1 eV. The PAW data and the cutoff, of 528 eV, are the defaults of the DFT code.", "The remaining notes are on the crystal's structure and ground state.", "The magnetic order is undecided, since the lowest states are too close to rank with confidence."]}, "run_times": {"this_property": ["r²SCAN single point (16 atoms, 196 k-points, spin-polarised): 21 s on 8 vCPUs (Intel Xeon).", "NumPy and SciPy, dipolar sum over the spin density: 4 s on 8 vCPUs (Intel Xeon).", "r²SCAN single point with force-theorem magnetic anisotropy, continued from the converged state, 2 runs (16 atoms, 196 k-points, spin-polarised): 78 s and 4.2 min (1,568-point k-mesh for the non-self-consistent bands) on 8 vCPUs (Intel Xeon).", "Together these used 47 vCPU-minutes."]}}